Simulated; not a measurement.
{"material": "RuAl(110) on HfN(110) (rock salt structure)", "family": "metal films on conducting carbides and nitrides", "design": {"metal": "RuAl(110)", "substrate": "HfN(110)"}, "interface": "RuAl(110) on HfN(110) (rock salt structure)", "metal_structure": "caesium chloride", "model": "A clean film on a clean face, at 0 K. It is strained to a common cell with at least six of its atoms to a layer, and never to a smaller one or a multiple of that, even where the two lattices match, so it usually meets the face at many different sites. The work of adhesion is the work to part them, or twice the metal's surface energy if that is less. The contact angle follows from it by the Young–Dupré equation.", "method": "r²SCAN+rVV10 with PAW at 450 eV, in the DFT code. The learned potential PET-MAD searched for the face's reconstruction and the film's placing, and DFT relaxed the lowest that it found, with the ceramic's lower half held and the film's outer layers rigid. There is no dipole correction. Each material's crystal and surface energy, and an insulator's band edges, were calculated once beforehand, and aren't among this design's timed runs.", "check_against_measurements": {"summary": "The work of adhesion was compared with published wetting, mostly read at second hand (Samsonov 1980, Xiao 1996, Nicholas 1998, Frage 2002, and others). Nearly all is of liquid drops, whose works were divided by 0.78, the median ratio of the liquids' measured tensions to the calculated surface energies. Only six pairs on these crystals were scored, too few for a verdict. Changes between Ag, Cu, Co and Ni on TiN were 0.89 J/m² off, against 1.68 for predicting none. The one change of substrate was 2.7 J/m² off, against a single doubtful angle for Co on ZrN, so the least change is supported only for a change of metal. On TiN and TiC, Ag, Cu, Co and Sn came out 0.5 to 1.2 J/m² too high. Pairs that reacted in the laboratory or were disputed were left out, though some are allowed here, such as Co on TiC. The angle was not scored, and the height is unchecked. Those six are all on the rock salt structure. Two that were found later, Cu on Mo₂C and Ag on Ti₂SnC, were missed by 0.1 and 0.2 J/m². The second was calculated to wet fully, so its value is just twice silver's surface energy. The other structures are unchecked, as are films of Sb, Bi and compounds.", "properties": {"work of adhesion": {"bar": "missed, with an error in a change of 1.30 J/m² where at most 0.45 was allowed, on 4 independent changes where 8 were needed", "least_change_taken_as_resolved": "1.5 J/m²"}}}, "warnings": ["The film is perfectly ordered, and none of its elements is let gather at a face. Its contact angle is only formal."], "caution": "Some of these results are doubtful; see the notes after them.", "work_of_adhesion_J_per_m2": 3.65, "work_to_part_J_per_m2": 3.65, "work_to_part_before_sides_relax_J_per_m2": 4.58, "work_to_part_by_PET_MAD_J_per_m2": 3.26, "given_back_as_sides_relax_J_per_m2": {"film": 0.81, "ceramic": 0.11}, "contact_angle_degrees": 69, "metal_surface_energy_J_per_m2": 2.7, "ceramic_surface_energy_mean_of_both_faces_J_per_m2": 3.13, "first_layer_above_highest_ceramic_atom_angstrom": 2.16, "first_layer_to_nearest_ceramic_atom": {"Al–N": {"least_angstrom": 2.28, "mean_angstrom": 3.02, "film_atoms": 7, "film_atoms_near_the_least": 1, "near_means_within_angstrom": 0.35}, "Al–Hf": {"least_angstrom": 2.75, "mean_angstrom": 2.91, "film_atoms": 7, "film_atoms_near_the_least": 7, "near_means_within_angstrom": 0.35}, "Ru–N": {"least_angstrom": 2.2, "mean_angstrom": 2.83, "film_atoms": 7, "film_atoms_near_the_least": 3, "near_means_within_angstrom": 0.35}, "Ru–Hf": {"least_angstrom": 2.49, "mean_angstrom": 2.67, "film_atoms": 7, "film_atoms_near_the_least": 6, "near_means_within_angstrom": 0.35}}, "in_the_top_angstrom_of_a_cell_of_the_bare_face": "1 Hf and 1 N", "area_angstrom2": 86.5, "film_principal_strains": [0.0485, -0.0598], "angle_as_laid_between_film_shortest_in_plane_bond_and_face_shortest_repeat_degrees": 32.2, "k_mesh": [3, 3, 1], "crystals": ["RuAl is indexed in Pm-3m, with a = 2.977 Å, as DFT relaxed it. It started from the Crystallography Open Database's entry 1527371, which PET-MAD relaxed first."], "structure_relaxed_by_PET_MAD": {"cell_angstrom": [[0.0, 9.03, 0.0], [-9.578, 0.0, 0.0], [0.0, 0.0, 27.71]], "elements": ["N", "N", "N", "N", "N", "N", "Hf", "Hf", "Hf", "Hf", "Hf", "Hf", "N", "N", "N", "N", "N", "N", "Hf", "Hf", "Hf", "Hf", "Hf", "Hf", "N", "N", "N", "N", "N", "N", "Hf", "Hf", "Hf", "Hf", "Hf", "Hf", "N", "N", "N", "N", "N", "N", "Hf", "Hf", "Hf", "Hf", "Hf", "Hf", "N", "N", "N", "N", "N", "N", "Hf", "Hf", "Hf", "Hf", "Hf", "Hf", "N", "N", "N", "N", "N", "N", "Hf", "Hf", "Hf", "Hf", "Hf", "Hf", "Al", "Al", "Al", "Al", "Al", "Al", "Al", "Ru", "Ru", "Ru", "Ru", "Ru", "Ru", "Ru", "Al", "Al", "Al", "Al", "Al", "Al", "Al", "Ru", "Ru", "Ru", "Ru", "Ru", "Ru", "Ru", "Al", "Al", "Al", "Al", "Al", "Al", "Al", "Ru", "Ru", "Ru", "Ru", "Ru", "Ru", "Ru", "Al", "Al", "Al", "Al", "Al", "Al", "Al", "Ru", "Ru", "Ru", "Ru", "Ru", "Ru", "Ru"], "positions_angstrom": [[-6.387, 2.262, 5.567], [-6.387, 6.777, 5.567], [-3.194, 2.262, 5.567], [-3.194, 6.777, 5.567], [-0.002, 2.262, 5.567], [-0.002, 6.777, 5.567], [-6.387, 0.004, 5.5], [-6.387, 4.519, 5.5], [-3.194, 0.004, 5.5], [-3.194, 4.519, 5.5], [-0.002, 0.004, 5.5], [-0.002, 4.519, 5.5], [-4.79, 0.005, 7.036], [-4.79, 4.52, 7.036], [-1.598, 0.005, 7.036], [-1.598, 4.52, 7.036], [-7.983, 0.005, 7.036], [-7.983, 4.52, 7.036], [-4.791, 2.262, 6.962], [-4.791, 6.777, 6.962], [-1.598, 2.262, 6.962], [-1.598, 6.777, 6.962], [-7.983, 2.262, 6.962], [-7.983, 6.777, 6.962], [-6.385, 2.258, 8.647], [-6.385, 6.772, 8.647], [-3.193, 2.258, 8.647], [-3.193, 6.772, 8.647], [0.0, 2.258, 8.647], [0.0, 6.772, 8.647], [-6.385, 0.0, 8.647], [-6.385, 4.515, 8.647], [-3.193, 0.0, 8.647], [-3.193, 4.515, 8.647], [0.0, 0.0, 8.647], [0.0, 4.515, 8.647], [-4.798, -0.002, 10.243], [-4.795, 4.513, 10.256], [-1.588, 0.008, 10.242], [-1.591, 4.522, 10.256], [-7.98, 0.002, 10.268], [-7.981, 4.517, 10.249], [-4.788, 2.266, 10.248], [-4.774, 6.762, 10.244], [-1.617, 2.274, 10.245], [-1.602, 6.77, 10.248], [-7.988, 2.265, 10.247], [-7.979, 6.77, 10.248], [-6.409, 2.246, 11.913], [-6.368, 6.765, 11.889], [-3.206, 2.263, 11.894], [-3.181, 6.769, 11.895], [-0.021, 2.265, 11.887], [0.021, 6.783, 11.916], [-6.36, 0.003, 11.938], [-6.397, 4.496, 11.924], [-3.197, 0.0, 11.887], [-3.197, 4.518, 11.888], [-0.029, -0.004, 11.935], [0.002, 4.536, 11.924], [-4.805, -0.01, 13.303], [-4.784, 4.484, 13.367], [-1.584, 0.011, 13.293], [-1.605, 4.551, 13.366], [-7.982, 0.002, 13.305], [-7.984, 4.51, 13.254], [-4.8, 2.276, 13.521], [-4.794, 6.714, 13.499], [-1.593, 2.321, 13.499], [-1.588, 6.765, 13.528], [-8.022, 2.228, 13.574], [-7.946, 6.803, 13.579], [-9.219, 12.955, 15.897], [-7.977, 9.051, 15.732], [-6.707, 14.203, 15.916], [-12.298, 11.541, 16.001], [-10.758, 8.005, 16.029], [-14.75, 10.122, 16.042], [-13.226, 15.577, 15.994], [-8.85, 15.54, 15.859], [-7.1, 11.598, 15.845], [-5.921, 7.566, 15.758], [-11.388, 13.975, 15.521], [-10.02, 10.56, 15.765], [-14.145, 13.121, 15.525], [-12.765, 9.041, 14.754], [-10.063, 14.796, 17.998], [-8.635, 11.009, 17.985], [-7.302, 16.139, 17.986], [-12.759, 13.569, 17.932], [-11.372, 9.753, 18.051], [-5.877, 12.344, 17.99], [-14.144, 8.359, 18.046], [-7.97, 13.571, 17.989], [-6.612, 9.655, 17.965], [-14.79, 14.87, 17.964], [-10.727, 12.272, 17.964], [-9.328, 8.462, 17.965], [-13.48, 10.972, 18.018], [-12.036, 16.17, 18.004], [-9.338, 12.925, 20.104], [-7.969, 9.055, 20.104], [-6.601, 14.215, 20.104], [-12.074, 11.635, 20.104], [-10.706, 7.765, 20.104], [-14.811, 10.345, 20.104], [-13.442, 15.505, 20.104], [-8.653, 15.505, 20.104], [-7.285, 11.635, 20.104], [-5.917, 7.765, 20.104], [-11.39, 14.215, 20.104], [-10.022, 10.345, 20.104], [-14.126, 12.925, 20.104], [-12.758, 9.055, 20.104], [-10.022, 14.86, 22.21], [-8.654, 10.99, 22.21], [-7.285, 16.15, 22.21], [-12.758, 13.57, 22.21], [-11.39, 9.7, 22.21], [-5.917, 12.28, 22.21], [-14.126, 8.41, 22.21], [-7.969, 13.57, 22.21], [-6.601, 9.7, 22.21], [-14.811, 14.86, 22.21], [-10.706, 12.28, 22.21], [-9.338, 8.41, 22.21], [-13.442, 10.99, 22.21], [-12.074, 16.15, 22.21]]}, "structure_relaxed_by_DFT": {"cell_angstrom": [[0.0, 9.03, 0.0], [-9.578, 0.0, 0.0], [0.0, 0.0, 27.71]], "elements": ["N", "N", "N", "N", "N", "N", "Hf", "Hf", "Hf", "Hf", "Hf", "Hf", "N", "N", "N", "N", "N", "N", "Hf", "Hf", "Hf", "Hf", "Hf", "Hf", "N", "N", "N", "N", "N", "N", "Hf", "Hf", "Hf", "Hf", "Hf", "Hf", "N", "N", "N", "N", "N", "N", "Hf", "Hf", "Hf", "Hf", "Hf", "Hf", "N", "N", "N", "N", "N", "N", "Hf", "Hf", "Hf", "Hf", "Hf", "Hf", "N", "N", "N", "N", "N", "N", "Hf", "Hf", "Hf", "Hf", "Hf", "Hf", "Al", "Al", "Al", "Al", "Al", "Al", "Al", "Ru", "Ru", "Ru", "Ru", "Ru", "Ru", "Ru", "Al", "Al", "Al", "Al", "Al", "Al", "Al", "Ru", "Ru", "Ru", "Ru", "Ru", "Ru", "Ru", "Al", "Al", "Al", "Al", "Al", "Al", "Al", "Ru", "Ru", "Ru", "Ru", "Ru", "Ru", "Ru", "Al", "Al", "Al", "Al", "Al", "Al", "Al", "Ru", "Ru", "Ru", "Ru", "Ru", "Ru", "Ru"], "positions_angstrom": [[-6.387, 2.262, 5.567], [-6.387, 6.777, 5.567], [-3.194, 2.262, 5.567], [-3.194, 6.777, 5.567], [-0.002, 2.262, 5.567], [-0.002, 6.777, 5.567], [-6.387, 0.004, 5.5], [-6.387, 4.519, 5.5], [-3.194, 0.004, 5.5], [-3.194, 4.519, 5.5], [-0.002, 0.004, 5.5], [-0.002, 4.519, 5.5], [-4.79, 0.005, 7.036], [-4.79, 4.52, 7.036], [-1.598, 0.005, 7.036], [-1.598, 4.52, 7.036], [-7.983, 0.005, 7.036], [-7.983, 4.52, 7.036], [-4.791, 2.262, 6.962], [-4.791, 6.777, 6.962], [-1.598, 2.262, 6.962], [-1.598, 6.777, 6.962], [-7.983, 2.262, 6.962], [-7.983, 6.777, 6.962], [-6.385, 2.258, 8.647], [-6.385, 6.772, 8.647], [-3.193, 2.258, 8.647], [-3.193, 6.772, 8.647], [0.0, 2.258, 8.647], [0.0, 6.772, 8.647], [-6.385, 0.0, 8.647], [-6.385, 4.515, 8.647], [-3.193, 0.0, 8.647], [-3.193, 4.515, 8.647], [0.0, 0.0, 8.647], [0.0, 4.515, 8.647], [-4.79, -0.002, 10.252], [-4.783, 4.513, 10.268], [-1.594, 0.004, 10.253], [-1.601, 4.518, 10.268], [-7.981, 0.001, 10.294], [-7.982, 4.516, 10.246], [-4.784, 2.268, 10.266], [-4.773, 6.76, 10.258], [-1.612, 2.272, 10.258], [-1.601, 6.764, 10.267], [-7.981, 2.259, 10.27], [-7.98, 6.773, 10.27], [-6.398, 2.252, 11.894], [-6.359, 6.777, 11.875], [-3.204, 2.255, 11.895], [-3.178, 6.775, 11.896], [-0.026, 2.253, 11.874], [0.014, 6.778, 11.896], [-6.369, 0.004, 11.945], [-6.398, 4.514, 11.901], [-3.191, -0.0, 11.907], [-3.191, 4.515, 11.896], [-0.013, -0.004, 11.946], [0.015, 4.516, 11.902], [-4.776, 0.02, 13.279], [-4.803, 4.5, 13.332], [-1.609, -0.02, 13.279], [-1.58, 4.53, 13.33], [-7.98, 0.001, 13.314], [-7.98, 4.516, 13.221], [-4.83, 2.276, 13.515], [-4.812, 6.71, 13.495], [-1.569, 2.318, 13.498], [-1.553, 6.755, 13.522], [-8.007, 2.267, 13.576], [-7.954, 6.768, 13.578], [-9.193, 12.949, 15.896], [-7.979, 9.042, 15.591], [-6.749, 14.181, 15.902], [-12.314, 11.565, 15.983], [-10.722, 8.11, 15.986], [-14.795, 10.001, 16.0], [-13.217, 15.538, 15.977], [-8.914, 15.527, 15.855], [-7.044, 11.591, 15.85], [-5.967, 7.512, 15.773], [-11.373, 13.934, 15.486], [-9.98, 10.589, 15.779], [-14.162, 13.157, 15.488], [-12.774, 9.03, 14.82], [-10.063, 14.789, 18.0], [-8.624, 11.027, 17.973], [-7.321, 16.099, 17.969], [-12.762, 13.561, 17.899], [-11.352, 9.772, 18.037], [-5.883, 12.334, 17.994], [-14.171, 8.32, 18.034], [-7.973, 13.562, 17.969], [-6.642, 9.612, 17.926], [-14.799, 14.84, 17.938], [-10.725, 12.284, 17.941], [-9.302, 8.484, 17.927], [-13.5, 10.936, 17.95], [-12.021, 16.189, 17.936], [-9.341, 12.918, 20.062], [-7.972, 9.048, 20.062], [-6.604, 14.208, 20.062], [-12.077, 11.628, 20.062], [-10.709, 7.758, 20.062], [-14.814, 10.338, 20.062], [-13.446, 15.498, 20.062], [-8.657, 15.498, 20.062], [-7.288, 11.628, 20.062], [-5.92, 7.758, 20.062], [-11.393, 14.208, 20.062], [-10.025, 10.338, 20.062], [-14.13, 12.918, 20.062], [-12.761, 9.048, 20.062], [-10.025, 14.853, 22.167], [-8.657, 10.983, 22.167], [-7.288, 16.143, 22.167], [-12.762, 13.563, 22.167], [-11.393, 9.693, 22.167], [-5.92, 12.273, 22.167], [-14.13, 8.403, 22.167], [-7.972, 13.563, 22.167], [-6.604, 9.693, 22.167], [-14.814, 14.853, 22.167], [-10.709, 12.273, 22.167], [-9.341, 8.403, 22.167], [-13.446, 10.983, 22.167], [-12.077, 16.143, 22.167]]}, "notes_on_the_results": {"warnings": ["The first layer has been pulled out of shape. For 1 of its 7 Ru, the nearest atom of the film's other layers is 3.58 Å away, against 2.59 Å as it was laid. Parting the film just behind that layer wasn't calculated."]}, "run_times": ["search of a film's placings with PET-MAD (128 atoms): 66 s on 16 vCPUs (AMD EPYC).", "r²SCAN+rVV10 relaxation of a slab, 5 runs (56 to 128 atoms): 52 to 1,428 s each on 16 vCPUs (AMD EPYC, Intel Xeon)."]}